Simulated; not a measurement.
{"material": "amorphous Ca₀.₇Si₀.₃O₁.₃ on InP", "family": "amorphous insulators on silicon, germanium and other cubic channels", "design": {"channel": "InP", "host": "Ca", "guest": "Si", "share": 0.3, "nitrogen": 0}, "what": "one cell of amorphous Ca₀.₇Si₀.₃O₁.₃", "formula": "Ca35O65Si15", "method": "Quenched from the melt with the learned potential PET-MAD, which also gave the vibrations, and relaxed with its cell in r²SCAN (our DFT code). The gap with vibrations is from one snapshot, so its difference from the gap at rest is noisy. A gap is at Γ. It passes over one filled level for every 20 anions, and up to as many empty ones that are spread over fewer than ten atoms. Our DFT code is version 0.2.0, and VASP is version 6.6.1, in our patched build r10. PET-MAD gives forces in two ways, as the gradient of its energy and by a quicker direct prediction, which needn't agree with it. This cell was quenched with the gradient, and the glasses in the method's own check against measurements with the direct forces. The optical permittivity is from r²SCAN in VASP.", "check_against_measurements": {"summary": "This method failed its check, against internal photoemission from one group on 12 channels and photoemission from seven groups on silicon. Between channels, a change in the insulator's conduction edge over the channel's valence edge was 0.68 eV off (root mean square), where 0.5 was allowed and predicting no change gives 0.70. A change of insulator was 0.69 eV off for electrons, against 0.64, and 0.87 for holes, against 0.92. Without silica, both were about twice as far off as predicting no change. Against internal photoemission, the conduction edges of insulators other than silica lay 0.5 eV too low on silicon, on average, and 0.5 eV too high on germanium. Barriers for holes were 0.7 eV too high on average, and Al₂O₃'s and HfO₂'s on silicon 0.9 to 2.3 eV too high. Nine of the alloy channels weren't compared, SiGe among them. The channel's gap, which the barrier for electrons subtracts, is unchecked, as are the density, the permittivity and the bonds.", "properties": {}}, "caveats": ["By our own rule, a cell is partly crystallised if its cations' strongest Bragg peak is over half a perfect crystal's. Glassy ones have 0.15 to 0.4 of it, and some lie between.", "The hybrid's gaps of these glasses can miss those of real films by about 2 eV either way. Silica's is 9.9 eV against a measured 8.9 (Afanas'ev and Stesmans, 2000)."], "quench_ps": 14.1, "partly_crystallised": false, "density_g_cm3": 2.783, "optical_permittivity_zz": 2.794, "gap_ev": {"r2scan": 3.785, "hse06": 4.754, "dielectric_dependent_pbe0": 6.433, "dielectric_dependent_pbe0_with_vibrations": 6.422}, "cations": {"Ca": {"anions_around": 5.686, "median_bond_angstrom": 2.373}, "Si": {"anions_around": 4.0, "median_bond_angstrom": 1.635}}, "largest_force_left_ev_angstrom": 0.024, "structure_from_learned_potential": {"lattice_angstrom": [[11.968, 0.0, 0.0], [0.0, 11.968, 0.0], [0.0, 0.0, 11.968]], "sites_fractional": [["O", 0.8819, 0.8444, 0.3789], ["O", 0.0982, 0.1196, 0.6831], ["Si", 0.7648, 0.6098, 0.4006], ["O", 0.751, 0.2844, 0.7068], ["Ca", 0.5019, 0.2773, 0.9239], ["Ca", 0.288, 0.1637, 0.7417], ["Ca", 0.8221, 0.4845, 0.1897], ["Ca", 0.4541, 0.1492, 0.2184], ["O", 0.1543, 0.4078, 0.3854], ["Si", 0.035, 0.1007, 0.803], ["O", 0.1033, 0.6727, 0.2275], ["Ca", 0.331, 0.7758, 0.7978], ["Si", 0.3445, 0.0588, 0.4651], ["O", 0.028, 0.145, 0.1652], ["Ca", 0.8828, 0.2236, 0.2633], ["Ca", 0.7084, 0.0398, 0.1136], ["Ca", 0.5597, 0.6411, 0.2181], ["O", 0.2333, 0.3193, 0.6557], ["O", 0.6256, 0.512, 0.6428], ["Ca", 0.8031, 0.8909, 0.8548], ["O", 0.7138, 0.1808, 0.5083], ["Ca", 0.4997, 0.6598, 0.5164], ["O", 0.9561, 0.2109, 0.819], ["Ca", 0.0699, 0.7638, 0.0611], ["O", 0.6564, 0.0218, 0.7265], ["O", 0.8063, 0.2139, 0.0357], ["Ca", 0.2313, 0.9891, 0.0121], ["Si", 0.5148, 0.4353, 0.632], ["O", 0.4029, 0.5051, 0.597], ["O", 0.5877, 0.195, 0.0823], ["O", 0.4094, 0.0175, 0.3546], ["O", 0.4922, 0.124, 0.8248], ["O", 0.9328, 0.9955, 0.5309], ["Ca", 0.5196, 0.9159, 0.6226], ["O", 0.8698, 0.7768, 0.0075], ["O", 0.7342, 0.6271, 0.0964], ["O", 0.3737, 0.597, 0.8555], ["O", 0.8465, 0.8028, 0.7008], ["O", 0.8661, 0.575, 0.914], ["Ca", 0.5994, 0.3427, 0.3476], ["Ca", 0.0154, 0.2444, 0.0059], ["Ca", 0.8169, 0.3381, 0.8666], ["Si", 0.6939, 0.2816, 0.0768], ["Si", 0.2854, 0.278, 0.0333], ["O", 0.1038, 0.9373, 0.1303], ["O", 0.2642, 0.1642, 0.4324], ["O", 0.7267, 0.3251, 0.2014], ["O", 0.6116, 0.7615, 0.6179], ["Ca", 0.5753, 0.2003, 0.6518], ["O", 0.5164, 0.4622, 0.2286], ["Ca", 0.0084, 0.6963, 0.3872], ["Ca", 0.0066, 0.8734, 0.6677], ["Si", 0.0264, 0.3656, 0.4088], ["O", 0.4164, 0.0873, 0.5779], ["O", 0.4843, 0.904, 0.823], ["O", 0.6179, 0.1368, 0.3114], ["O", 0.2447, 0.8074, 0.9697], ["O", 0.4805, 0.666, 0.0541], ["Ca", 0.7581, 0.8217, 0.53], ["Ca", 0.7335, 0.6562, 0.7055], ["O", 0.4393, 0.7183, 0.3414], ["Si", 0.9876, 0.5087, 0.945], ["O", 0.4913, 0.3682, 0.7507], ["Ca", 0.5575, 0.8218, 0.001], ["O", 0.3098, 0.1549, 0.0898], ["O", 0.1731, 0.7551, 0.474], ["O", 0.0268, 0.2285, 0.3975], ["O", 0.7171, 0.4826, 0.3878], ["Ca", 0.7988, 0.7935, 0.2063], ["O", 0.9479, 0.997, 0.7952], ["O", 0.0234, 0.0037, 0.3276], ["O", 0.3909, 0.3634, 0.0722], ["Ca", 0.0524, 0.3303, 0.6865], ["Ca", 0.2673, 0.6713, 0.3227], ["O", 0.9587, 0.4006, 0.294], ["O", 0.3749, 0.7942, 0.5839], ["Ca", 0.82, 0.1162, 0.6659], ["O", 0.6436, 0.9695, 0.4671], ["O", 0.949, 0.4261, 0.0482], ["O", 0.2991, 0.5193, 0.199], ["Si", 0.2473, 0.8314, 0.5588], ["Ca", 0.3118, 0.4466, 0.7687], ["Ca", 0.1035, 0.4888, 0.179], ["Si", 0.6875, 0.0868, 0.4153], ["Ca", 0.3129, 0.3504, 0.4886], ["Ca", 0.7727, 0.4046, 0.5602], ["Ca", 0.183, 0.2291, 0.2673], ["O", 0.813, 0.0599, 0.356], ["O", 0.8833, 0.9722, 0.157], ["O", 0.6696, 0.7058, 0.3771], ["Si", 0.7904, 0.6699, 0.9811], ["Ca", 0.5354, 0.8758, 0.3324], ["O", 0.1885, 0.8407, 0.6811], ["O", 0.8225, 0.6275, 0.5222], ["Ca", 0.3004, 0.6334, 0.0224], ["O", 0.3699, 0.315, 0.2858], ["O", 0.5292, 0.3429, 0.531], ["O", 0.8575, 0.6293, 0.3014], ["O", 0.2499, 0.9614, 0.5036], ["O", 0.1289, 0.0974, 0.8997], ["Ca", 0.5464, 0.558, 0.9263], ["Si", 0.9107, 0.9729, 0.3988], ["O", 0.6486, 0.986, 0.9415], ["O", 0.9677, 0.3963, 0.5272], ["O", 0.3013, 0.2827, 0.8991], ["Si", 0.0086, 0.0114, 0.1859], ["O", 0.0891, 0.5848, 0.9907], ["O", 0.6613, 0.3772, 0.9826], ["Ca", 0.1016, 0.0921, 0.4986], ["Si", 0.5691, 0.0122, 0.8339], ["Si", 0.3924, 0.421, 0.2011], ["O", 0.6287, 0.8744, 0.1696], ["O", 0.0086, 0.435, 0.8347], ["O", 0.6887, 0.7038, 0.8947], ["O", 0.1717, 0.3248, 0.0885]]}, "structure_after_r2scan": {"lattice_angstrom": [[11.92, 0.022, -0.067], [0.022, 12.171, 0.26], [-0.067, 0.26, 11.787]], "sites_fractional": [["O", 0.8882, 0.8455, 0.3813], ["O", 0.1036, 0.115, 0.6893], ["Si", 0.7692, 0.6147, 0.3991], ["O", 0.7456, 0.2865, 0.7015], ["Ca", 0.5009, 0.2783, 0.9198], ["Ca", 0.2924, 0.1686, 0.7401], ["Ca", 0.8198, 0.4872, 0.1949], ["Ca", 0.4541, 0.1463, 0.2214], ["O", 0.1543, 0.4036, 0.3811], ["Si", 0.0332, 0.1009, 0.8075], ["O", 0.1139, 0.6696, 0.2209], ["Ca", 0.3327, 0.7757, 0.799], ["Si", 0.3449, 0.054, 0.4663], ["O", 0.0289, 0.1432, 0.1617], ["Ca", 0.8848, 0.223, 0.2598], ["Ca", 0.7086, 0.0439, 0.1145], ["Ca", 0.5624, 0.6357, 0.2294], ["O", 0.2326, 0.3228, 0.6527], ["O", 0.6205, 0.5134, 0.6402], ["Ca", 0.7948, 0.8912, 0.8525], ["O", 0.7146, 0.1732, 0.5082], ["Ca", 0.4989, 0.6602, 0.5319], ["O", 0.9544, 0.2115, 0.8121], ["Ca", 0.0683, 0.7665, 0.0559], ["O", 0.6556, 0.0245, 0.7277], ["O", 0.8061, 0.2193, 0.0348], ["Ca", 0.2329, 0.988, 0.0157], ["Si", 0.5144, 0.4326, 0.6254], ["O", 0.4003, 0.5011, 0.5876], ["O", 0.5881, 0.1993, 0.0821], ["O", 0.4127, 0.0115, 0.3591], ["O", 0.4905, 0.1265, 0.825], ["O", 0.9352, 0.9922, 0.534], ["Ca", 0.5257, 0.9161, 0.6241], ["O", 0.8659, 0.7757, 0.0118], ["O", 0.7257, 0.6265, 0.0989], ["O", 0.3764, 0.5932, 0.8617], ["O", 0.8485, 0.7985, 0.7066], ["O", 0.8569, 0.5814, 0.9134], ["Ca", 0.5991, 0.342, 0.3404], ["Ca", 0.0126, 0.25, 0.0022], ["Ca", 0.8115, 0.3382, 0.8604], ["Si", 0.6936, 0.2853, 0.0759], ["Si", 0.2822, 0.2778, 0.0302], ["O", 0.103, 0.9345, 0.1326], ["O", 0.2657, 0.1594, 0.4287], ["O", 0.729, 0.3264, 0.2006], ["O", 0.6162, 0.7623, 0.6223], ["Ca", 0.5749, 0.1997, 0.6468], ["O", 0.522, 0.4605, 0.2057], ["Ca", 0.0216, 0.7067, 0.3777], ["Ca", 0.0077, 0.8747, 0.6814], ["Si", 0.0264, 0.3609, 0.4071], ["O", 0.4173, 0.0843, 0.5793], ["O", 0.4824, 0.9091, 0.8248], ["O", 0.6192, 0.1386, 0.3103], ["O", 0.2414, 0.8107, 0.9662], ["O", 0.4722, 0.6764, 0.0673], ["Ca", 0.764, 0.8178, 0.532], ["Ca", 0.7344, 0.6517, 0.7147], ["O", 0.445, 0.7086, 0.3509], ["Si", 0.9786, 0.5124, 0.9439], ["O", 0.4863, 0.3591, 0.7414], ["Ca", 0.5536, 0.826, 0.0061], ["O", 0.3069, 0.1567, 0.0926], ["O", 0.1883, 0.7506, 0.4648], ["O", 0.0283, 0.2263, 0.3982], ["O", 0.7106, 0.4951, 0.3764], ["Ca", 0.7967, 0.798, 0.2095], ["O", 0.9446, 0.9997, 0.8009], ["O", 0.0271, 0.0044, 0.3289], ["O", 0.3881, 0.3622, 0.0646], ["Ca", 0.0528, 0.3351, 0.6888], ["Ca", 0.2761, 0.656, 0.3242], ["O", 0.9568, 0.3967, 0.2909], ["O", 0.3795, 0.7965, 0.5902], ["Ca", 0.8215, 0.1226, 0.667], ["O", 0.6476, 0.9654, 0.4665], ["O", 0.9455, 0.4306, 0.0522], ["O", 0.301, 0.5125, 0.1953], ["Si", 0.2502, 0.8263, 0.5563], ["Ca", 0.3148, 0.4499, 0.7642], ["Ca", 0.1023, 0.4879, 0.1773], ["Si", 0.6899, 0.0836, 0.4148], ["Ca", 0.3135, 0.3472, 0.483], ["Ca", 0.7704, 0.4143, 0.557], ["Ca", 0.1806, 0.2256, 0.2641], ["O", 0.8151, 0.0589, 0.3544], ["O", 0.8838, 0.9724, 0.1563], ["O", 0.6817, 0.7167, 0.3703], ["Si", 0.7848, 0.6734, 0.9837], ["Ca", 0.5375, 0.8686, 0.3368], ["O", 0.1849, 0.8233, 0.6765], ["O", 0.8165, 0.6185, 0.5283], ["Ca", 0.295, 0.6363, 0.0251], ["O", 0.3815, 0.314, 0.2853], ["O", 0.5348, 0.3468, 0.5237], ["O", 0.8679, 0.6313, 0.3041], ["O", 0.2491, 0.9585, 0.5062], ["O", 0.1212, 0.0997, 0.9119], ["Ca", 0.5459, 0.5587, 0.9578], ["Si", 0.9141, 0.9722, 0.4002], ["O", 0.6465, 0.9883, 0.9453], ["O", 0.9662, 0.3906, 0.5247], ["O", 0.2967, 0.2824, 0.8942], ["Si", 0.0097, 0.0111, 0.1845], ["O", 0.0812, 0.5888, 0.9837], ["O", 0.6588, 0.3807, 0.978], ["Ca", 0.1028, 0.0894, 0.5029], ["Si", 0.5665, 0.0156, 0.8351], ["Si", 0.3959, 0.4174, 0.1925], ["O", 0.627, 0.8811, 0.1721], ["O", 0.9942, 0.4365, 0.8355], ["O", 0.6816, 0.712, 0.8978], ["O", 0.1698, 0.326, 0.0855]]}, "run_times": ["r²SCAN and HSE06 on the channel's crystal in our DFT code (8 atoms): 28 s on 16 vCPUs (AMD EPYC).", "melt and quench of the insulator on the channel with PET-MAD, 10 runs (254 atoms): 796 to 2,909 s each on 16 vCPUs (AMD EPYC, Intel Xeon).", "r²SCAN relaxation of the stack in our DFT code, 10 runs (254 atoms): 269 to 542 s each on 16 vCPUs (AMD EPYC, Intel Xeon).", "melt, quench and vibrations of the glass with PET-MAD, on its energy's gradient, 6 runs (115 atoms): 4,352 to 6,070 s each on 4 vCPUs (AMD EPYC).", "r²SCAN relaxation of the glass in our DFT code, 6 runs (115 atoms): 104 to 885 s each on 16 vCPUs (AMD EPYC, Intel Xeon).", "levels of the glass in our DFT code, once with HSE06 and twice with dielectric-dependent PBE0, 6 runs (115 atoms): 193 to 770 s each on 16 vCPUs (AMD EPYC, Intel Xeon)."]}